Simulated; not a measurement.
{"material": "amorphous SiO₂/largely crystalline HfO₂ with an oxide layer of 50% P and 50% V, at 10.9×10¹⁴ cations/cm²", "family": "thinner and thicker dipole layers between amorphous silica and largely crystalline hafnia", "design": {"dopant": "P", "codopant": "V", "share": 50, "cations": 12}, "added_cations_1e14_per_cm2": {"P": 5.44, "V": 5.44}, "method": "Learned potentials made this structure. NEP89 quenched the two films, and PET-MAD relaxed them, and then, with every mass set to 25 u, melted the middle of the stack at 5000 K, held it at 3200 K for 4.5 ps, cooled it to 1400 K in 9 ps and then to 100 K, and relaxed it. r²SCAN at 500 eV (PAW, Γ point, dipole correction) then relaxed it for up to 12 steps, towards 0.12 eV/Å. Atoms tagged 0 stayed where the potentials put them, and those tagged 2 moved as one body. The undoped stacks' and crystalline oxides' values were calculated beforehand in the DFT code, with the same PAW files. A threshold shift is the vacuum step of a blank, which is the same stack with a layer of HfO₂, less this stack's. In trials with P alone, at eight cations a cell, no chain of bonds joined the silica to the hafnia in 3 of 16 cells. The shift of such a cell is that of two separate faces with the oxide between them, and not of a bonded gate stack. The blank's layer has as many cations as this one. What HSE06 adds to the blank is taken from a blank with eight. No cell was tested for whether bonds still join the silica to the hafnia.", "check_against_measurements": "At this dose the method failed its check. With La, Al and Y, mean shifts from the blank were 0.37 V off, where predicting no shift gives 0.29, though the three came out in the measured order. From the stack with no layer, which wasn't the check's zero, they were 0.20 V off. The measured values were interpolated or scaled from other doses, and the other elements and quantities are unchecked at this one. No measured shift was compared for P. No measured shift was compared for V.", "limits": "There is no silicon channel, gate metal or fixed charge, and the layer was put at the interface by hand. The potentials have no explicit long-range electrostatics. PET-MAD's energies favour large dipoles more than r²SCAN's do, so it probably exaggerates differences between layers. The slab's free faces can set its gap. The melt's height is fixed by an assumed volume for each oxide, which the added thickness mostly repeats.", "note": "This is one small glass. Its step scatters from glass to glass by 0.6 to 1.2 V, depending on the layer, so only the mean of many is a prediction. A state's shares are as the DFT code divides it among the atoms, and another division would give other shares.", "zero_of_the_shifts": "The blank only adds HfO₂ to HfO₂, which should shift nothing, yet its vacuum step lies 0.41 ± 0.05 V from that of the stack with no layer, for an unknown cause. So the zero of these shifts is unsure by about that much, and those from the blank were mostly more negative than the measured ones.", "r2SCAN": {"vacuum_step_hafnia_less_silica_eV": 0.211, "slab_gap_eV": 1.315, "highest_filled_state_shares": {"O": 0.95, "Si": 0.0, "Hf": 0.05, "V": 0.0, "P": 0.0}, "lowest_empty_state_shares": {"O": 0.26, "Si": 0.01, "Hf": 0.0, "V": 0.72, "P": 0.02}, "threshold_shift_V": -2.051, "largest_force_left_eV_per_angstrom": 0.364, "dopants": {"P": {"effective_coordination_number": 3.91, "oxygen_bond_angstrom": 1.532, "share_of_its_oxygens_on_Si": 0.09, "share_of_its_oxygens_on_Hf": 0.41}, "V": {"effective_coordination_number": 3.62, "oxygen_bond_angstrom": 1.703, "share_of_its_oxygens_on_Si": 0.08, "share_of_its_oxygens_on_Hf": 0.33}}, "Si_O_Si_bridges": 46, "oxygens_on_one_Si": 4, "O_O_bonds": 0}, "structure_from_the_learned_potentials": {"cell_angstrom": [10.5, 10.5, 32.0], "elements": "O O O O O Si Si O O O O O O O Si O O Si O O O Si Si Si Si O O Si O O O Si O Si O O O O O O O Si O O O Si O Si O O Si Si O O Si O Si O O Si Si O O O Si O Si O O Si O Si O O O O Hf Hf O Hf Hf O O O O O O O O Hf O O Hf Hf O Hf O Hf Hf O O O Hf O Hf Hf O Hf O Hf O O O O Hf O Hf Hf O Hf O Hf O Hf O O O O O O O O O O O O O O O Hf Hf Hf O O O O O O O O O V O O O O O O O O V O O O V P V O O O O V P O P P O P O O O O V O P O", "tags": "000100001100000111100001011101001111100100100110101111101101001110011110211212212211111222212122211111211222112122121222111211122212112221212112111111111111111111111111111111111111111111", "positions_angstrom": [[8.595, 2.858, 5.223], [7.49, 2.323, 7.533], [4.572, 2.184, 7.818], [4.896, 6.272, 11.697], [8.938, 7.068, 8.475], [7.246, 3.088, 6.124], [4.482, 1.883, 6.228], [7.182, 4.684, 6.407], [7.69, 3.557, 11.812], [4.908, 0.071, 9.366], [0.291, 10.341, 7.888], [3.583, 8.041, 5.771], [9.866, 8.601, 6.182], [5.073, 6.066, 6.335], [10.054, 2.414, 5.825], [10.221, 4.696, 11.613], [2.173, 5.967, 11.962], [4.95, 1.684, 9.313], [3.789, 2.239, 10.293], [5.875, 2.416, 5.544], [7.478, 7.368, 6.373], [3.532, 6.531, 6.375], [8.811, 2.454, 8.455], [5.449, 7.728, 11.154], [6.568, 6.095, 6.91], [8.888, 3.7, 9.464], [2.548, 10.018, 10.541], [3.827, 2.37, 11.912], [2.935, 6.519, 7.896], [3.471, 4.953, 9.903], [10.207, 0.818, 5.487], [3.209, 9.513, 6.359], [3.627, 3.919, 12.312], [10.034, 8.869, 11.68], [0.601, 9.942, 12.284], [2.71, 1.317, 12.467], [9.016, 1.144, 9.383], [2.65, 5.409, 5.562], [6.499, 6.269, 8.531], [6.38, 2.1, 10.029], [4.184, 0.282, 5.983], [2.167, 3.931, 6.103], [1.015, 5.786, 9.622], [8.343, 9.506, 8.0], [10.048, 2.59, 7.435], [7.678, 6.788, 9.496], [5.356, 2.065, 12.404], [9.527, 10.202, 8.897], [8.148, 5.831, 10.678], [0.786, 3.398, 5.399], [3.584, 5.31, 11.485], [2.183, 10.303, 12.104], [9.828, 9.28, 10.149], [4.26, 8.191, 10.167], [0.724, 5.949, 11.224], [2.064, 4.099, 7.737], [3.679, 9.524, 9.473], [3.332, 8.065, 15.592], [1.741, 9.798, 5.763], [8.773, 4.378, 10.918], [8.673, 8.107, 7.205], [3.147, 9.31, 7.961], [0.062, 7.347, 11.65], [5.822, 8.686, 12.426], [7.216, 8.749, 13.25], [3.262, 2.797, 5.698], [2.335, 5.307, 8.808], [6.856, 7.895, 10.339], [7.731, 1.087, 12.31], [6.766, 2.228, 11.616], [8.62, 8.857, 12.457], [0.245, 10.005, 6.298], [3.925, 2.704, 26.71], [10.244, 0.382, 20.763], [5.124, 2.591, 23.127], [1.484, 2.703, 26.771], [9.366, 1.018, 22.595], [2.633, 4.452, 26.345], [9.133, 7.952, 24.756], [9.129, 0.061, 19.042], [0.045, 6.202, 25.246], [9.174, 9.708, 26.707], [2.439, 4.579, 22.335], [2.139, 7.688, 22.168], [5.151, 9.728, 23.041], [5.15, 1.342, 20.664], [7.508, 0.628, 20.285], [9.173, 2.707, 26.709], [6.732, 2.705, 26.764], [2.632, 0.952, 26.344], [6.413, 0.955, 24.945], [7.79, 6.302, 23.045], [7.879, 4.454, 26.338], [1.182, 5.937, 21.775], [1.484, 9.701, 26.769], [0.046, 2.704, 25.24], [9.136, 0.961, 24.753], [0.973, 9.254, 21.23], [6.259, 0.929, 22.291], [7.837, 10.074, 22.757], [0.951, 8.666, 19.348], [4.828, 6.3, 23.104], [2.632, 7.951, 26.346], [6.098, 8.039, 18.709], [10.196, 7.17, 18.996], [5.294, 6.205, 25.236], [6.409, 4.455, 24.947], [7.88, 7.954, 26.338], [9.97, 7.712, 21.232], [6.492, 1.731, 18.896], [3.885, 0.955, 24.759], [2.865, 10.003, 21.096], [6.733, 6.205, 26.762], [3.926, 9.707, 26.716], [8.568, 8.061, 22.657], [3.884, 7.958, 24.759], [4.066, 8.108, 22.586], [7.882, 0.955, 26.336], [1.161, 0.954, 24.955], [0.048, 9.702, 25.24], [10.26, 5.805, 23.1], [8.525, 4.43, 22.838], [0.83, 5.761, 19.896], [5.295, 2.704, 25.237], [6.962, 4.467, 15.099], [9.497, 5.996, 15.048], [10.174, 2.804, 23.1], [1.159, 4.455, 24.959], [1.486, 6.202, 26.777], [3.928, 6.205, 26.713], [10.44, 9.685, 23.079], [6.733, 9.705, 26.764], [6.651, 3.679, 19.456], [2.825, 4.466, 17.774], [9.13, 4.46, 24.754], [3.882, 4.458, 24.756], [9.174, 6.204, 26.718], [7.752, 2.311, 22.549], [1.161, 7.949, 24.957], [3.483, 0.721, 19.681], [5.294, 9.705, 25.241], [4.356, 4.378, 22.564], [8.676, 2.264, 18.718], [6.41, 7.956, 24.947], [6.483, 2.672, 16.865], [8.827, 8.648, 18.774], [5.065, 0.044, 18.445], [4.448, 2.511, 18.552], [7.208, 10.102, 14.185], [1.21, 5.082, 15.492], [2.395, 2.444, 20.014], [2.157, 3.736, 16.335], [8.845, 3.252, 16.123], [6.428, 4.493, 21.827], [7.244, 7.34, 14.068], [5.721, 9.144, 16.195], [7.179, 8.161, 21.053], [1.641, 1.953, 16.166], [7.23, 2.071, 14.545], [0.926, 7.431, 14.599], [2.195, 8.746, 14.779], [4.776, 7.612, 20.727], [7.476, 0.221, 17.638], [7.44, 6.744, 16.634], [6.202, 9.499, 17.649], [6.178, 7.531, 20.144], [9.409, 3.619, 17.88], [0.51, 3.46, 17.808], [1.494, 10.06, 15.742], [3.421, 3.636, 15.41], [10.458, 0.503, 17.478], [3.379, 3.611, 19.249], [0.401, 6.377, 15.618], [4.16, 4.512, 20.415], [8.058, 0.883, 13.85], [7.365, 3.097, 15.749], [8.572, 4.724, 20.767], [1.348, 0.623, 16.904], [0.358, 6.972, 16.992], [6.591, 6.043, 19.824], [2.867, 9.309, 13.226], [9.46, 0.854, 14.222], [7.722, 6.135, 15.231], [9.079, 5.222, 18.239], [7.072, 4.693, 20.461], [2.411, 0.371, 17.952]]}, "structure_after_r2SCAN": {"cell_angstrom": [10.5, 10.5, 32.0], "elements": "O O O O O Si Si O O O O O O O Si O O Si O O O Si Si Si Si O O Si O O O Si O Si O O O O O O O Si O O O Si O Si O O Si Si O O Si O Si O O Si Si O O O Si O Si O O Si O Si O O O O Hf Hf O Hf Hf O O O O O O O O Hf O O Hf Hf O Hf O Hf Hf O O O Hf O Hf Hf O Hf O Hf O O O O Hf O Hf Hf O Hf O Hf O Hf O O O O O O O O O O O O O O O Hf Hf Hf O O O O O O O O O V O O O O O O O O V O O O V P V O O O O V P O P P O P O O O O V O P O", "tags": "000100001100000111100001011101001111100100100110101111101101001110011110211212212211111222212122211111211222112122121222111211122212112221212112111111111111111111111111111111111111111111", "positions_angstrom": [[8.595, 2.858, 5.223], [7.49, 2.323, 7.533], [4.572, 2.184, 7.818], [4.928, 6.256, 11.666], [8.938, 7.068, 8.475], [7.246, 3.088, 6.124], [4.482, 1.883, 6.228], [7.182, 4.684, 6.407], [7.73, 3.534, 11.807], [4.95, 0.071, 9.331], [0.291, 10.341, 7.888], [3.583, 8.041, 5.771], [9.866, 8.601, 6.182], [5.073, 6.066, 6.335], [10.054, 2.414, 5.825], [10.229, 4.706, 11.598], [2.202, 5.947, 11.949], [4.985, 1.684, 9.306], [3.837, 2.234, 10.296], [5.875, 2.416, 5.544], [7.478, 7.368, 6.373], [3.532, 6.531, 6.375], [8.811, 2.454, 8.455], [5.49, 7.73, 11.189], [6.568, 6.095, 6.91], [8.888, 3.714, 9.447], [2.558, 10.085, 10.467], [3.871, 2.365, 11.915], [2.935, 6.519, 7.896], [3.477, 4.946, 9.889], [10.207, 0.818, 5.487], [3.209, 9.513, 6.359], [3.67, 3.914, 12.294], [10.088, 8.869, 11.672], [0.673, 9.928, 12.255], [2.744, 1.318, 12.456], [9.019, 1.145, 9.377], [2.65, 5.409, 5.562], [6.499, 6.269, 8.531], [6.414, 2.094, 10.025], [4.184, 0.282, 5.983], [2.167, 3.931, 6.103], [1.019, 5.787, 9.615], [8.343, 9.506, 8.0], [10.048, 2.59, 7.435], [7.676, 6.793, 9.499], [5.399, 2.052, 12.406], [9.527, 10.202, 8.897], [8.132, 5.826, 10.678], [0.786, 3.398, 5.399], [3.616, 5.3, 11.471], [2.236, 10.312, 12.047], [9.839, 9.284, 10.145], [4.29, 8.242, 10.232], [0.751, 5.942, 11.222], [2.064, 4.099, 7.737], [3.711, 9.538, 9.463], [3.899, 8.095, 15.302], [1.741, 9.798, 5.763], [8.784, 4.382, 10.909], [8.673, 8.107, 7.205], [3.147, 9.31, 7.961], [0.12, 7.353, 11.634], [5.931, 8.572, 12.514], [7.335, 8.666, 13.325], [3.262, 2.797, 5.698], [2.335, 5.307, 8.808], [6.866, 7.918, 10.321], [7.761, 1.05, 12.279], [6.806, 2.207, 11.614], [8.689, 8.825, 12.458], [0.245, 10.005, 6.298], [4.065, 2.454, 26.799], [10.701, 0.326, 20.892], [5.24, 2.376, 23.223], [1.624, 2.453, 26.86], [9.519, 0.81, 22.584], [2.773, 4.203, 26.434], [9.273, 7.702, 24.845], [9.772, -0.096, 19.016], [0.185, 5.952, 25.335], [9.314, 9.458, 26.796], [2.657, 4.491, 22.273], [2.296, 7.489, 22.257], [5.287, 9.448, 23.159], [5.631, 0.91, 20.813], [8.24, 0.518, 20.261], [9.313, 2.457, 26.798], [6.872, 2.455, 26.853], [2.772, 0.702, 26.433], [6.553, 0.705, 25.034], [7.99, 6.099, 23.11], [8.019, 4.204, 26.427], [1.323, 5.795, 21.789], [1.624, 9.451, 26.858], [0.186, 2.454, 25.329], [9.276, 0.711, 24.842], [1.191, 9.108, 21.304], [6.378, 0.713, 22.628], [7.989, 9.852, 22.842], [0.781, 8.808, 19.339], [5.021, 6.049, 23.204], [2.772, 7.701, 26.435], [6.325, 7.792, 18.805], [10.283, 7.024, 19.035], [5.435, 5.955, 25.325], [6.549, 4.205, 25.036], [8.02, 7.704, 26.427], [10.162, 7.535, 21.232], [7.066, 1.46, 18.953], [4.025, 0.705, 24.848], [3.154, 9.646, 21.018], [6.873, 5.955, 26.851], [4.066, 9.457, 26.805], [8.758, 7.856, 22.732], [4.024, 7.709, 24.848], [4.239, 7.832, 22.678], [8.022, 0.705, 26.425], [1.301, 0.704, 25.044], [0.188, 9.452, 25.329], [10.452, 5.577, 23.159], [8.698, 4.198, 22.95], [1.121, 5.84, 19.836], [5.435, 2.454, 25.326], [7.265, 4.392, 15.052], [9.862, 5.984, 14.999], [10.325, 2.556, 23.18], [1.299, 4.205, 25.048], [1.626, 5.952, 26.866], [4.068, 5.955, 26.802], [10.593, 9.436, 23.106], [6.874, 9.455, 26.853], [7.034, 3.417, 19.542], [3.398, 4.206, 17.832], [9.27, 4.21, 24.843], [4.022, 4.208, 24.845], [9.314, 5.954, 26.807], [7.895, 2.079, 22.678], [1.301, 7.699, 25.046], [4.085, 0.281, 19.686], [5.434, 9.455, 25.33], [4.544, 4.174, 22.637], [9.281, 2.248, 18.704], [6.551, 7.706, 25.036], [6.851, 2.626, 16.919], [8.823, 8.556, 18.589], [5.827, -0.232, 18.537], [4.96, 2.126, 18.64], [7.302, 10.071, 14.18], [1.602, 5.161, 15.673], [2.844, 1.957, 19.946], [2.616, 3.689, 16.391], [9.158, 3.199, 16.046], [6.663, 4.253, 21.903], [7.47, 7.276, 14.154], [6.739, 8.808, 16.38], [7.403, 7.928, 21.109], [2.513, 1.828, 16.399], [7.41, 2.022, 14.547], [1.298, 7.462, 14.713], [2.617, 8.709, 14.675], [5.008, 7.291, 20.849], [8.144, 0.223, 17.657], [7.849, 6.47, 16.686], [7.126, 9.201, 17.852], [6.392, 7.272, 20.218], [9.816, 3.553, 17.777], [0.925, 3.453, 17.56], [2.029, 10.048, 15.654], [3.718, 3.779, 15.271], [11.122, 0.489, 17.483], [3.822, 3.18, 19.275], [0.72, 6.391, 15.694], [4.481, 4.09, 20.495], [8.164, 0.829, 13.804], [7.66, 3.036, 15.752], [8.85, 4.534, 20.885], [2.027, 0.472, 16.952], [0.506, 7.036, 17.036], [6.851, 5.787, 19.904], [3.029, 9.277, 13.043], [9.585, 0.776, 14.079], [8.077, 6.021, 15.221], [9.411, 5.126, 18.298], [7.353, 4.458, 20.553], [3.042, -0.099, 17.923]]}, "run_times": ["melt and quench of 2 cells with the learned potential PET-MAD, 64 runs (186 atoms): 2,482 to 6,458 s each on 4 vCPUs (AMD EPYC, Intel Xeon).", "r²SCAN relaxation, 127 runs (186 atoms): 178 to 1,046 s each on 16 vCPUs (AMD EPYC, Intel Xeon).", "HSE06 single point, 4 runs (186 atoms): 775 to 1,343 s each on 16 vCPUs (AMD EPYC, Intel Xeon)."]}